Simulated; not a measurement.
{"formula": "C10H8N2O8Se2V2", "space_group": "P-1", "property": "orbital make-up of the electronic states", "method": {"name": "r²SCAN+rVV10, with Löwdin's projections of the states", "program": "our DFT code", "known_error": "In our tests on 61 crystals, our DFT code and VASP agreed within 0.05 eV on a centre and 1 point on a share nine times in ten, but another choice of orbitals often changes a share by 10 to 60% of itself, and typically moves a centre by 0.1 eV, or by 0.3 for an early metal's d and 0.7 for a metal's p."}, "notes": ["Our DFT code projects the states on free atoms' orbitals, made orthogonal by Löwdin's method, and our own script averages over energy, so counts and shares are approximate.", "A shell's centre is the mean energy of the middle 80% of its filled states, over all its element's atoms, and its marks are the means around their 10% and 90% points. Its count includes its share of the bonds, so a formally empty shell has one too.", "Energies are from the valence-band top, and states are counted down to −12 eV. A shell may have gaps between its marks, so its centre is a mean and needn't be a level. Weight in a distant band can pull a mark far out, and the centre too.", "The shares of the highest filled and the lowest empty state are means over any states that are degenerate with them. Those within 0.3 eV can differ, since a flatter band nearby can outweigh that state.", "The rest of the states lies in shells that aren't named, such as most elements' outer s, or in no orbital, as between the atoms. Most metals' empty p shells aren't projected on, so their neighbours' counts and shares take in part of that weight.", "These states are calculated without spin–orbit coupling, which would split Se 4p.", "The remaining notes are on the crystal's structure and ground state.", "Without a U, the gap in r²SCAN+rVV10 of a compound with moments on an open d shell can be several times too narrow.", "r²SCAN+rVV10 can choose the wrong magnetic order, or give one to a crystal that really has none."], "caution": "Some of these results are doubtful; see the notes after them.", "structure": {"cell": {"a": 7.048, "b": 10.835, "c": 10.909, "alpha": 115.17, "beta": 106.62, "gamma": 93.54}, "sites": [["N", "2i", 0.0134, 0.3064, 0.1138], ["N", "2i", 0.0319, 0.804, 0.5731], ["H", "2i", 0.0429, 0.4045, 0.5774], ["H", "2i", 0.1028, 0.8951, 0.9362], ["H", "2i", 0.1355, 1.0095, 0.7279], ["H", "2i", 0.1559, 0.5074, 0.1788], ["H", "2i", 0.2266, 0.0616, 0.178], ["H", "2i", 0.2843, 0.544, 0.528], ["H", "2i", 0.472, 0.9786, 0.8431], ["H", "2i", 0.4962, 0.4801, 0.2892], ["V", "2i", 0.2594, 0.1738, 0.5334], ["V", "2i", 0.2687, 0.6784, 0.0094], ["C", "2i", 0.035, 0.1839, 0.1137], ["C", "2i", 0.0738, 0.676, 0.5186], ["C", "2i", 0.1754, 0.9084, 0.6876], ["C", "2i", 0.1788, 0.4094, 0.1787], ["C", "2i", 0.2196, 0.16, 0.1753], ["C", "2i", 0.2567, 0.6483, 0.5776], ["C", "2i", 0.3637, 0.8894, 0.7508], ["C", "2i", 0.3693, 0.3933, 0.2418], ["C", "2i", 0.3931, 0.2659, 0.2399], ["C", "2i", 0.4077, 0.7571, 0.6962], ["O", "2i", 0.1631, 0.231, 0.6942], ["O", "2i", 0.1646, 0.7536, 0.1656], ["O", "2i", 0.1953, 0.9968, 0.3651], ["O", "2i", 0.1978, 0.4909, 0.8555], ["O", "2i", 0.3893, 0.2974, 0.5307], ["O", "2i", 0.4098, 0.79, 0.9969], ["O", "2i", 0.4725, 0.1036, 0.6363], ["O", "2i", 0.4723, 0.6144, 0.126], ["Se", "2i", 0.2858, 0.3509, 0.8697], ["Se", "2i", 0.2848, 0.8487, 0.3491]], "relaxed_in": "r²SCAN+rVV10", "starting_structure": "a measured one from the Crystallography Open Database"}, "values": {"filled_shells": {"N 2p": {"electrons_per_atom": 3.3, "centre_eV": -5.57, "lower_mark_eV": -9.1, "upper_mark_eV": -2.9}, "H 1s": {"electrons_per_atom": 0.6, "centre_eV": -6.92, "lower_mark_eV": -10.0, "upper_mark_eV": -4.3}, "V 3d": {"electrons_per_atom": 3.1, "centre_eV": -3.42, "lower_mark_eV": -6.4, "upper_mark_eV": -0.1}, "C 2p": {"electrons_per_atom": 2.6, "centre_eV": -5.9, "lower_mark_eV": -9.7, "upper_mark_eV": -2.5}, "O 2p": {"electrons_per_atom": 4.7, "centre_eV": -4.21, "lower_mark_eV": -7.3, "upper_mark_eV": -2.6}, "Se 4p": {"electrons_per_atom": 2.0, "centre_eV": -6.53, "lower_mark_eV": -7.7, "upper_mark_eV": -2.8}}, "shares_within_0.3_eV_of_the_valence_band_top_percent": {"V 3d": 78, "O 2p": 13, "Se 4p": 4, "C 2p": 3, "the rest": 2}, "shares_within_0.3_eV_of_the_conduction_band_bottom_percent": {"C 2p": 58, "N 2p": 21, "V 3d": 12, "O 2p": 4, "Se 4p": 1, "the rest": 3}, "shares_of_the_highest_filled_state_percent": {"V 3d": 76, "O 2p": 17, "Se 4p": 3, "C 2p": 2, "the rest": 2}, "shares_of_the_lowest_empty_state_percent": {"C 2p": 61, "N 2p": 20, "V 3d": 11, "O 2p": 3, "Se 4p": 1, "the rest": 4}}, "ground_state": {"method": "r²SCAN+rVV10", "program": "our DFT code", "energy_above_hull_meV_per_atom": 292, "magnetic_order": "antiferromagnetic"}, "notes_on_the_results": {"notes": ["What a shell has below the lowest energy that is counted, as in the 2s bands of N, O and F, is left out, so its count can be short. That limit may run through a band here, so the marks and centres of H 1s may depend on it."]}, "run_times": {"this_property": ["Our DFT code, r²SCAN+rVV10 single point with density of states (128 atoms, 36 k-points, 135-point k-mesh for the density of states, spin-polarised): 25 min on 16 vCPUs (Intel Xeon)."]}}